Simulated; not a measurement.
{"formula": "Ba2ZnAl", "space_group": "R3m", "property": "electric field gradients and quadrupole couplings", "method": {"name": "r²SCAN+rVV10", "program": "dft", "known_error": "In our tests on 74 crystals, none a known magnet or with a U, 83 quadrupole couplings lay typically 10% from the measured ones, but small ones can be far off, and in four salts with nearly degenerate d orbitals Fe's Mössbauer splittings were mostly 1.6 to 3 times too large."}, "notes": ["The gradients are for atoms at rest. Vzz is the tensor's principal value of largest size. A coupling is the size of eQVzz/h, for the isotope's tabulated quadrupole moment Q (Stone, IAEA, INDC(NDS)-0833, 2021). A site's number counts its element's sites in the structure's order.", "The remaining notes are on the crystal's structure and ground state.", "r²SCAN+rVV10 can give a metal moments that are too large, or that the real one lacks, and can choose the wrong order."], "caution": "Some of these results are doubtful; see the notes after them.", "values": {"sites": {"Ba1": {"Vzz_1e21_V_per_m2": -5.11, "asymmetry": 0.0, "isotope": "137Ba", "quadrupole_coupling_size_MHz": 29.2, "highest_NQR_line_MHz": 14.6}, "Ba2": {"Vzz_1e21_V_per_m2": -4.68, "asymmetry": 0.0, "isotope": "137Ba", "quadrupole_coupling_size_MHz": 26.7, "highest_NQR_line_MHz": 13.3}, "Zn": {"Vzz_1e21_V_per_m2": 6.46, "asymmetry": 0.0, "isotope": "67Zn", "quadrupole_coupling_size_MHz": 19.0, "highest_NQR_line_MHz": 5.71}, "Al": {"Vzz_1e21_V_per_m2": -0.22, "asymmetry": 0.0, "Vzz_axis": "along c", "isotope": "27Al", "quadrupole_coupling_size_MHz": 0.778, "highest_NQR_line_MHz": 0.233}}}, "structure": {"cell": {"a": 4.574, "c": 26.486}, "sites": [["Ba", "3a", 0, 0, 0], ["Ba", "3a", 0, 0, 0.1744], ["Zn", "3a", 0, 0, 0.4204], ["Al", "3a", 0, 0, 0.754]], "relaxed_in": "r²SCAN+rVV10", "starting_structure": "a calculated one from the Alexandria database"}, "ground_state": {"method": "r²SCAN+rVV10", "program": "dft", "energy_above_hull_meV_per_atom": 40, "magnetic_order": "ferromagnetic", "kind_of_order_is_decided_in_this_method": false}, "notes_on_the_results": {"notes": ["The run for the nuclei lost most of the crystal's weak moments, so its values aren't those of the magnetic state.", "At Al, a coarser mesh of k-points changes the gradient by 10%.", "By Löwdin's projections, Al's p orbital along the axis of Vzz holds 0.93 electrons, and the two across it 0.93 each on average. These counts move charge from anions to cations, so they compare only between sites with like neighbours, and to about 0.03 electron. In our tests an imbalance of under 0.2 electron followed the gradient poorly.", "At Ba1, Ba2 and Zn, a coarser mesh of k-points may change the gradient by up to a quarter, or by 0.04 × 10²¹ V/m² where it is small.", "The remaining notes are on the crystal's structure and ground state.", "The magnetic order is undecided, since a rougher run with opposed spins, which are slight within the atomic spheres, ended near or below parallel spins and wasn't followed up."]}, "run_times": {"this_property": ["r²SCAN+rVV10 single point with electric field gradients, 2 runs (4 atoms, spin-polarised): 2.5 min (2,916 k-points) and 4.8 min (6,250 k-points) on 16 vCPUs (AMD EPYC).", "r²SCAN+rVV10 single point, 2 runs (4 atoms, 1,350 k-points, spin-polarised): 2.1 to 2.6 min each on 16 vCPUs (AMD EPYC).", "Together these used 3.2 vCPU-hours."]}}